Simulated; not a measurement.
{"material": "amorphous SiO₂/largely crystalline HfO₂ with an oxide layer of 50% Hg and 50% Sn", "family": "dipole layers between amorphous silica and largely crystalline hafnia", "design": {"dopant": "Hg", "codopant": "Sn", "share": 50}, "added_cations_1e14_per_cm2": {"Hg": 3.63, "Sn": 3.63}, "method": "Learned potentials made this structure. NEP89 quenched the two films, and PET-MAD relaxed them, and then, with every mass set to 25 u, melted the middle of the stack at 5000 K, held it at 3200 K for 4.5 ps, cooled it to 1400 K in 9 ps and then to 100 K, and relaxed it. r²SCAN at 500 eV (PAW, Γ point, dipole correction) then relaxed it for up to 12 steps, towards 0.12 eV/Å. Atoms tagged 0 stayed where the potentials put them, and those tagged 2 moved as one body. The undoped stacks' and crystalline oxides' values were calculated beforehand in the DFT code, with the same PAW files. A threshold shift is the vacuum step of a blank, which is the same stack with a layer of HfO₂, less this stack's.", "check_against_measurements": "This method missed its check: for six elements, differences between mean shifts were 0.32 V off, where 0.25 was allowed and predicting no change gives 0.44. That supports a large change's direction, and not its size. The other quantities are unchecked. No measured shift was compared for Hg. No measured shift was compared for Sn.", "limits": "There is no silicon channel, gate metal or fixed charge, and the layer was put at the interface by hand. The potentials have no explicit long-range electrostatics. PET-MAD's energies favour large dipoles more than r²SCAN's do, so it probably exaggerates differences between layers. The slab's free faces can set its gap. The melt's height is fixed by an assumed volume for each oxide, which the added thickness mostly repeats.", "note": "This is one small glass. Its step scatters from glass to glass by 0.6 to 1.2 V, depending on the layer, so only the mean of many is a prediction. A state's shares are as the DFT code divides it among the atoms, and another division would give other shares.", "zero_of_the_shifts": "The blank only adds HfO₂ to HfO₂, which should shift nothing, yet its vacuum step lies 0.26 ± 0.05 V from that of the stack with no layer, for an unknown cause. So the zero of these shifts is unsure by about that much, and those from the blank were mostly more negative than the measured ones.", "threshold_shift_of_all_cells_V": {"mean": -0.387, "standard_error": 0.074, "cells": 104, "mean_from_the_stack_with_no_layer": -0.126}, "r2SCAN": {"vacuum_step_hafnia_less_silica_eV": -1.248, "slab_gap_eV": 3.015, "highest_filled_state_shares": {"O": 0.94, "Si": 0.0, "Hf": 0.03, "Sn": 0.01, "Hg": 0.02}, "lowest_empty_state_shares": {"O": 0.56, "Si": 0.01, "Hf": 0.05, "Sn": 0.13, "Hg": 0.25}, "threshold_shift_V": -0.104, "largest_force_left_eV_per_angstrom": 0.098, "dopants": {"Hg": {"effective_coordination_number": 2.07, "oxygen_bond_angstrom": 2.004, "share_of_its_oxygens_on_Si": 0.29, "share_of_its_oxygens_on_Hf": 0.43}, "Sn": {"effective_coordination_number": 4.99, "oxygen_bond_angstrom": 2.032, "share_of_its_oxygens_on_Si": 0.11, "share_of_its_oxygens_on_Hf": 0.72}}, "Si_O_Si_bridges": 45, "oxygens_on_one_Si": 6, "O_O_bonds": 0}, "structure_from_the_learned_potentials": {"cell_angstrom": [10.5, 10.5, 29.0], "elements": "O O O O Si O O Si O Si O Si O O O O O Si Si O O Si Si Si O Si O O O Si O O O Si Si O O O Si O Si O O Si O Si O O Si O O O O O Si O O O O O O Si O Si Si O O O Si O O Si O O Hf O O O O O Hf O Hf Hf O O O Hf Hf O Hf Hf O O Hf Hf O O O O O O O O O Hf O O Hf Hf O O O O O O O Hf O O O Hf Hf Hf O Hf Hf O O O Hf O O O Hf O O O Hf O Hf O Hf O O O O O Sn O O O O Hg Hg O Sn Sn O Hg Hg O O Sn", "tags": "11101010110011101010101001111111010100000111000000000001100111001111000111221212221211212222211111112212122121221211212111211122221221122111212211111111111111111111", "positions_angstrom": [[1.169, 5.657, 13.942], [7.857, 8.404, 9.679], [9.163, 2.374, 12.664], [5.884, 2.443, 5.57], [1.778, 1.479, 11.237], [0.564, 1.267, 5.485], [6.796, 1.928, 11.936], [8.22, 1.629, 8.37], [8.764, 6.04, 9.499], [2.954, 5.958, 10.219], [4.979, 0.571, 7.336], [3.121, 4.092, 7.753], [4.122, 0.073, 15.92], [0.457, 9.011, 9.864], [1.712, 6.74, 9.527], [8.508, 2.124, 5.331], [9.318, 9.321, 11.806], [9.2, 8.319, 5.947], [1.612, 8.28, 9.036], [8.0, 7.351, 5.341], [5.597, 0.781, 9.964], [5.835, 0.018, 8.589], [7.946, 8.595, 11.287], [1.862, 1.843, 8.847], [3.276, 1.653, 5.701], [4.321, 8.008, 9.035], [8.429, 2.056, 9.931], [3.302, 4.739, 9.237], [10.21, 5.628, 11.701], [1.038, 6.208, 12.42], [7.965, 4.308, 11.316], [2.427, 5.649, 11.718], [7.012, 6.582, 7.618], [8.704, 5.741, 11.11], [3.934, 6.487, 6.24], [3.053, 8.972, 9.347], [9.583, 1.3, 7.567], [5.411, 6.386, 5.546], [4.66, 1.943, 6.52], [0.157, 7.94, 5.298], [6.974, 6.236, 6.017], [0.991, 7.847, 12.234], [2.967, 1.524, 10.043], [8.145, 2.684, 11.421], [1.915, 0.639, 7.756], [9.534, 1.0, 5.963], [1.792, 3.168, 7.885], [2.84, 7.321, 5.381], [8.152, 7.243, 8.579], [7.395, 0.229, 8.182], [2.162, 9.77, 5.495], [4.149, 7.168, 7.682], [7.429, 4.682, 5.699], [3.195, 5.057, 6.465], [1.643, 8.293, 5.878], [10.008, 1.431, 15.553], [4.298, 6.921, 10.259], [9.048, 9.944, 5.696], [7.467, 2.858, 7.612], [5.75, 3.059, 17.948], [0.854, 3.738, 15.964], [5.989, 0.592, 11.515], [4.41, 3.12, 7.609], [1.981, 0.748, 6.11], [0.282, 5.093, 15.232], [0.683, 1.889, 10.034], [5.577, 8.948, 8.805], [1.332, 10.475, 11.84], [7.337, 3.072, 6.004], [9.196, 7.953, 7.55], [1.437, 8.235, 7.475], [0.398, 9.173, 11.485], [7.258, 2.744, 15.781], [0.341, 8.55, 20.02], [2.189, 0.421, 23.274], [0.436, 6.82, 23.698], [3.992, 3.194, 20.105], [2.192, 9.668, 21.69], [7.45, 0.517, 19.812], [5.69, 9.675, 21.686], [9.188, 0.422, 23.272], [5.689, 7.148, 21.887], [9.189, 9.852, 19.518], [5.689, 0.425, 23.271], [7.221, 5.649, 19.632], [4.293, 2.888, 15.813], [5.689, 1.898, 21.881], [7.44, 1.874, 18.299], [7.44, 8.262, 22.17], [7.44, 4.38, 23.643], [5.689, 5.674, 23.275], [0.44, 3.007, 22.172], [3.94, 4.379, 23.647], [0.475, 3.7, 20.012], [7.589, 7.038, 18.25], [0.609, 2.272, 17.337], [8.868, 0.492, 17.711], [4.038, 5.754, 20.039], [0.24, 6.304, 16.281], [5.797, 8.122, 18.214], [0.439, 4.377, 23.643], [9.19, 7.143, 21.877], [9.233, 3.077, 18.051], [7.442, 6.822, 23.697], [7.556, 8.506, 19.99], [7.44, 3.012, 22.169], [2.189, 7.14, 21.884], [1.831, 8.879, 18.02], [3.938, 8.26, 22.174], [9.087, 4.413, 19.583], [7.439, 9.63, 23.645], [0.438, 9.627, 23.641], [7.412, 3.16, 19.988], [2.189, 1.89, 21.882], [3.505, 7.689, 16.653], [3.894, 8.533, 19.981], [3.937, 6.82, 23.702], [5.553, 4.448, 19.545], [9.19, 1.894, 21.882], [9.547, 6.176, 18.827], [2.368, 2.977, 18.108], [2.384, 4.395, 19.591], [3.938, 3.011, 22.172], [2.466, 9.314, 16.112], [1.958, 6.149, 18.632], [2.025, 10.021, 19.632], [2.189, 5.671, 23.275], [5.688, 4.426, 21.688], [3.938, 1.57, 23.698], [3.94, 9.629, 23.647], [3.961, 1.608, 17.429], [7.438, 1.572, 23.696], [9.187, 9.671, 21.687], [3.77, 0.448, 19.177], [5.699, 9.764, 19.466], [9.19, 4.42, 21.686], [0.439, 1.569, 23.701], [2.877, 8.26, 14.268], [0.449, 7.309, 17.935], [2.012, 0.823, 16.865], [9.189, 5.673, 23.269], [5.34, 5.048, 14.43], [0.44, 8.257, 22.169], [2.191, 4.419, 21.691], [7.867, 9.592, 14.892], [9.139, 8.509, 17.76], [7.254, 5.754, 16.827], [9.34, 4.659, 14.621], [3.935, 7.058, 18.474], [0.524, 9.072, 15.695], [4.782, 5.31, 17.739], [5.877, 0.551, 17.832], [6.753, 9.631, 11.727], [6.034, 10.064, 15.494], [3.262, 2.723, 14.067], [0.427, 0.664, 19.323], [5.89, 4.35, 16.208], [9.369, 9.993, 16.062], [2.046, 2.454, 12.47], [4.141, 6.622, 14.467], [3.722, 9.611, 13.106], [7.938, 7.031, 11.819], [4.665, 0.68, 12.424], [8.854, 2.767, 14.593]]}, "structure_after_r2SCAN": {"cell_angstrom": [10.5, 10.5, 29.0], "elements": "O O O O Si O O Si O Si O Si O O O O O Si Si O O Si Si Si O Si O O O Si O O O Si Si O O O Si O Si O O Si O Si O O Si O O O O O Si O O O O O O Si O Si Si O O O Si O O Si O O Hf O O O O O Hf O Hf Hf O O O Hf Hf O Hf Hf O O Hf Hf O O O O O O O O O Hf O O Hf Hf O O O O O O O Hf O O O Hf Hf Hf O Hf Hf O O O Hf O O O Hf O O O Hf O Hf O Hf O O O O O Sn O O O O Hg Hg O Sn Sn O Hg Hg O O Sn", "tags": "11101010110011101010101001111111010100000111000000000001100111001111000111221212221211212222211111112212122121221211212111211122221221122111212211111111111111111111", "positions_angstrom": [[1.147, 5.531, 13.829], [7.842, 8.398, 9.674], [9.215, 2.291, 12.526], [5.884, 2.443, 5.57], [1.666, 1.454, 11.195], [0.564, 1.267, 5.485], [6.791, 1.925, 11.935], [8.22, 1.629, 8.37], [8.747, 6.028, 9.483], [2.969, 5.957, 10.195], [4.979, 0.571, 7.336], [3.121, 4.092, 7.753], [4.055, -0.198, 15.54], [0.428, 8.994, 9.838], [1.729, 6.737, 9.502], [8.508, 2.124, 5.331], [9.286, 9.333, 11.785], [9.2, 8.319, 5.947], [1.604, 8.28, 9.032], [8.0, 7.351, 5.341], [5.587, 0.801, 9.951], [5.835, 0.018, 8.589], [7.926, 8.586, 11.282], [1.862, 1.843, 8.847], [3.276, 1.653, 5.701], [4.316, 8.014, 9.03], [8.41, 2.053, 9.911], [3.324, 4.734, 9.228], [10.207, 5.566, 11.612], [1.016, 6.159, 12.345], [7.929, 4.298, 11.307], [2.432, 5.632, 11.678], [7.012, 6.582, 7.618], [8.685, 5.719, 11.087], [3.934, 6.487, 6.24], [3.044, 8.972, 9.359], [9.583, 1.3, 7.567], [5.411, 6.386, 5.546], [4.66, 1.943, 6.52], [0.157, 7.94, 5.298], [6.974, 6.236, 6.017], [0.921, 7.794, 12.166], [2.925, 1.532, 10.071], [8.132, 2.678, 11.383], [1.915, 0.639, 7.756], [9.534, 1.0, 5.963], [1.792, 3.168, 7.885], [2.84, 7.321, 5.381], [8.152, 7.243, 8.579], [7.395, 0.229, 8.182], [2.162, 9.77, 5.495], [4.149, 7.168, 7.682], [7.429, 4.682, 5.699], [3.195, 5.057, 6.465], [1.643, 8.293, 5.878], [10.012, 1.202, 15.298], [4.303, 6.93, 10.256], [9.048, 9.944, 5.696], [7.467, 2.858, 7.612], [5.709, 2.783, 17.613], [0.681, 3.566, 15.767], [5.982, 0.601, 11.499], [4.41, 3.12, 7.609], [1.981, 0.748, 6.11], [0.186, 4.952, 15.042], [0.622, 1.837, 9.96], [5.568, 8.954, 8.811], [1.295, 10.445, 11.812], [7.337, 3.072, 6.004], [9.196, 7.953, 7.55], [1.437, 8.235, 7.475], [0.356, 9.145, 11.458], [7.26, 2.495, 15.531], [0.293, 8.276, 19.648], [2.126, 0.128, 22.888], [0.374, 6.526, 23.312], [3.933, 2.908, 19.726], [2.13, 9.374, 21.304], [7.385, 0.232, 19.434], [5.627, 9.382, 21.3], [9.126, 0.129, 22.886], [5.627, 6.855, 21.501], [9.106, 9.59, 19.142], [5.626, 0.131, 22.884], [7.154, 5.362, 19.231], [4.311, 2.621, 15.519], [5.626, 1.605, 21.494], [7.375, 1.603, 17.91], [7.378, 7.968, 21.784], [7.377, 4.086, 23.257], [5.626, 5.381, 22.889], [0.378, 2.714, 21.786], [3.878, 4.085, 23.261], [0.42, 3.377, 19.585], [7.565, 6.768, 17.876], [0.546, 1.967, 17.109], [8.81, 0.209, 17.342], [3.997, 5.477, 19.665], [0.109, 6.199, 16.042], [5.754, 7.829, 17.844], [0.377, 4.084, 23.257], [9.127, 6.85, 21.491], [9.138, 2.8, 17.69], [7.38, 6.528, 23.311], [7.513, 8.219, 19.599], [7.378, 2.718, 21.783], [2.127, 6.847, 21.498], [1.696, 8.649, 17.599], [3.876, 7.966, 21.788], [9.007, 4.116, 19.222], [7.377, 9.336, 23.259], [0.375, 9.334, 23.255], [7.349, 2.87, 19.624], [2.127, 1.597, 21.496], [3.423, 7.417, 16.299], [3.808, 8.252, 19.574], [3.875, 6.527, 23.316], [5.501, 4.163, 19.182], [9.128, 1.6, 21.496], [9.466, 5.906, 18.561], [2.343, 2.701, 17.732], [2.338, 4.1, 19.218], [3.876, 2.717, 21.786], [2.394, 9.046, 15.715], [1.924, 5.85, 18.278], [1.987, 9.75, 19.238], [2.126, 5.377, 22.889], [5.626, 4.133, 21.302], [3.876, 1.277, 23.312], [3.878, 9.335, 23.261], [3.899, 1.317, 17.069], [7.376, 1.278, 23.31], [9.124, 9.378, 21.301], [3.731, 0.176, 18.841], [5.642, 9.479, 19.083], [9.128, 4.127, 21.3], [0.377, 1.275, 23.315], [2.961, 7.996, 13.887], [0.411, 7.034, 17.769], [1.972, 0.545, 16.56], [9.126, 5.38, 22.883], [5.317, 4.746, 14.088], [0.378, 7.963, 21.783], [2.129, 4.126, 21.305], [7.823, 9.301, 14.586], [9.124, 8.254, 17.385], [7.195, 5.498, 16.457], [9.253, 4.554, 14.382], [3.908, 6.76, 18.082], [0.522, 8.994, 15.048], [4.712, 5.008, 17.363], [5.813, 0.256, 17.452], [6.722, 9.623, 11.699], [5.979, 9.79, 15.14], [3.172, 2.607, 13.873], [0.376, 0.41, 18.942], [5.859, 4.069, 15.87], [9.36, 9.723, 15.692], [1.849, 2.487, 12.389], [4.189, 6.364, 14.121], [3.757, 9.445, 12.811], [7.943, 7.02, 11.807], [4.645, 0.652, 12.391], [8.923, 2.632, 14.453]]}, "run_times": ["melt and quench of 2 cells with the learned potential PET-MAD, 64 runs (164 atoms): 2,399 to 5,592 s each on 4 vCPUs (AMD EPYC, Intel Xeon).", "r²SCAN relaxation, 123 runs (164 atoms): 128 to 1,615 s each on 16 vCPUs (AMD EPYC, Intel Xeon).", "HSE06 single point, 4 runs (164 atoms): 412 to 1,012 s each on 16 vCPUs (AMD EPYC, Intel Xeon)."]}